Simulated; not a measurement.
{"formula": "BaY2Ag3", "space_group": "P4/mmm", "property": "plasma frequency and Fermi velocity", "method": {"name": "r²SCAN", "program": "The DFT code and BoltzTraP2 26.3.1", "known_error": "In our tests on 28 metals, its plasma frequencies missed the measured ones by 13% in the median and were mostly too high, most of all in the magnets Fe and FeSn, at 1.7 and 2.6 times the measured."}, "notes": ["BoltzTraP2 interpolated the bands from 819 irreducible k-points. The sums over the Fermi surface are at 300 K, without spin–orbit coupling. The plasma frequency is Drude's, unscreened. All electrons are taken to have one mean free path λ, which isn't calculated. Correlations that make electrons heavier are left out."], "values": {"plasma_frequency_eV": 4.27, "rms_fermi_velocity_1e5_m_per_s": 5.2, "resistivity_times_mean_free_path_1e-16_ohm_m2": 14.7, "lowest_plasma_frequency_eV": 2.68, "highest_plasma_frequency_eV": 4.88, "resistivity_times_mean_free_path_along_best_axis_1e-16_ohm_m2": 11.7, "resistivity_times_mean_free_path_along_worst_axis_1e-16_ohm_m2": 31.0}, "structure": {"cell": {"a": 3.749, "c": 11.361}, "sites": [["Ba", "1a", 0, 0, 0], ["Y", "2g", 0, 0, 0.3447], ["Ag", "1d", 0.5, 0.5, 0.5], ["Ag", "2h", 0.5, 0.5, 0.2112]], "relaxed_in": "r²SCAN", "starting_structure": "a calculated one from the Alexandria database"}, "ground_state": {"method": "r²SCAN", "program": "dft", "energy_above_hull_meV_per_atom": 37, "magnetic_order": "none"}, "notes_on_the_results": {"notes": ["The plasma frequency is 4.88 eV in the ab plane and 2.68 along c, with a root mean square of 4.27. On their own k-mesh, these sums have 0.69 states per eV and atom at the Fermi level.", "The resistivity times λ is 11.7 × 10⁻¹⁶ Ω m² in the ab plane and 31.0 along c, with a harmonic mean of 14.7."]}, "run_times": {"this_property": ["r²SCAN single point with band energies, 2 runs (6 atoms, 288 k-points): 20 s (bands at 60 k-points) and 20 s (bands at 140 k-points) on 4 vCPUs (AMD EPYC).", "r²SCAN single point with band energies, 5 runs (6 atoms, 288 k-points): from 8 s (bands at 315 k-points) to 15 s (bands at 320 k-points) on 16 vCPUs (AMD EPYC), summing to 58 s.", "BoltzTraP2, band interpolation and Boltzmann transport, 4 runs (6 atoms, 6 bands): from 5 s (60 irreducible k-points) to 10 s (819 irreducible k-points) on 4 vCPUs (AMD EPYC), summing to 28 s.", "Together these used 20 vCPU-minutes."]}}